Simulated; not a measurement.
{"formula": "La2Y3Rh2", "space_group": "C2/m", "property": "magnetic moments under pressure", "method": {"name": "r²SCAN, from cells of slightly less and more volume with the shape and atoms relaxed, at 0 K", "program": "dft", "known_error": "In our tests of r²SCAN on three strongly magnetic metals, the net moment's fall with pressure was within 12% of the measured one in two of them, but three times too small in YFe₂, and in 29 crystals whose d ln m/d ln V was 1 or more, another meta-GGA found no magnetic order in half, and typically differed by a factor of two in the rest."}, "caution": "The crystal's structure or ground state is in some doubt; see the notes after the results.", "structure": {"cell": {"a": 12.432, "b": 3.806, "c": 9.263, "beta": 115.46}, "sites": [["La", "4i", 0.3286, 0, 0.1978], ["Y", "2a", 0, 0, 0], ["Y", "4i", 0.1173, 0, 0.4198], ["Rh", "4i", 0.3206, 0, 0.7552]], "relaxed_in": "r²SCAN", "starting_structure": "a calculated one from the Alexandria database"}, "values": {"log_moment_slope_with_log_volume": -0.29, "hydrostatic_bulk_modulus_GPa": 44.2}, "ground_state": {"method": "r²SCAN", "program": "dft", "energy_above_hull_meV_per_atom": 15, "magnetic_order": "ferromagnetic", "kind_of_order_is_decided_in_this_method": false}, "notes_on_the_results": {"notes": ["With 2% less and more volume (steps of 0.02 in ln V), and the shape and atoms relaxed, in the same magnetic order, the pressure changes by +0.93 and −0.84 GPa, which is a bulk modulus of 44.2 GPa. Each 1% of volume changes a by 0.38%, b by 0.24% and c by 0.36%, and the angles too.", "The integral of the spin density's size, which is 0.08 μB per atom, changes by +0.61% when squeezed and by −0.57% when stretched, so d ln m/d ln V is −0.29. The net moment changes by +0.007 and −0.007 μB per formula unit.", "The remaining notes are on the crystal's structure and ground state.", "The magnetic order is undecided, since a rougher run with opposed spins, which are slight within the atomic spheres, ended near or below parallel spins and wasn't followed up. DFT often gives a metal weak moments that the real one lacks, so this one's may not be real."]}, "run_times": {"this_property": ["r²SCAN relaxation in a fixed cell, 7 runs (7 atoms, 432 k-points, spin-polarised): from 53 s (2 steps) to 2.0 min (4 steps) on 16 vCPUs (AMD EPYC), summing to 11 min."]}}